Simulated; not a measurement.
{"series": "Ions by the loss of O from NbO(OH)ₙ, in the gas", "what_changes": "the number of OH ligands, n", "about": "These values are gathered from the members' own records, and the series may have further members that aren't given here. A pair of members is compared in the methods that have both. The methods disagree on it if two put it in opposite orders, each by more than any stated margin, and it's otherwise too close to tell if one is within that margin. Signs are counted likewise. A percentage is null where the mean size is within the margin. Agreement between methods doesn't show that they're right.", "quantities": [{"quantity": "the threshold at 0 K of dissociative attachment, with the electron on what is lost, in eV", "methods_and_checks": ["A threshold is the least energy that an electron has to bring for the parts at rest, with no barrier or resonance calculated, and a negative one means that the step gives out energy. Single points in PySCF, in a triple-zeta basis with diffuse functions (quadruple zeta for CCSD(T)), on ωB97X-D3(BJ) structures, with a shared spin–orbit shift and, unless the value is vertical, zero-point energy. A member may never have been made. Each ion has the lowest form that any start reached. Other isomers weren't searched for, and may lie lower. Thresholds of attachment aren't checked against measurements."], "members": [{"member": "e⁻ + NbO → Nb + O⁻", "note": "ωB97M-V is 0.45 eV from CCSD(T) for this value, so the main value is unsure.", "ωB97M-V": 5.91, "PBE0-D3(BJ)": 5.96, "r²SCAN-D4": 6.04, "B2GP-PLYP-D3(BJ)": 6.42, "CCSD(T)": 6.36}, {"member": "e⁻ + NbO(OH) → Nb(OH) + O⁻", "ωB97M-V": 5.91, "PBE0-D3(BJ)": 5.87, "r²SCAN-D4": 6.03, "B2GP-PLYP-D3(BJ)": 6.33, "CCSD(T)": 6.24}, {"member": "e⁻ + NbO(OH)2 → Nb(OH)2 + O⁻", "ωB97M-V": 5.73, "PBE0-D3(BJ)": 5.7, "r²SCAN-D4": 5.91, "B2GP-PLYP-D3(BJ)": 6.04, "CCSD(T)": 5.98}, {"member": "e⁻ + NbO(OH)3 → Nb(OH)3 + O⁻", "note": "The methods disagree on the spin of Nb(OH)3: the triplet is lower in PBE0-D3(BJ) and r²SCAN-D4, by up to 0.15 eV. The relaxed Nb(OH)3 is taken as the singlet in every method.", "ωB97M-V": 6.18, "PBE0-D3(BJ)": 6.49, "r²SCAN-D4": 6.77, "B2GP-PLYP-D3(BJ)": 6.64, "CCSD(T)": 6.52}], "agreement": {"margin": 0.05, "all methods": {"on_each_member's_sign": {"agree": 4, "disagree": 0}, "on_each_pair's_order": {"agree": 5, "disagree": 0, "too_close_to_tell": 1}}, "PBE0-D3(BJ) against ωB97M-V": {"on_each_member's_sign": {"agree": 4, "disagree": 0}, "on_each_pair's_order": {"agree": 5, "disagree": 0, "too_close_to_tell": 1}, "mean_difference": 0.0725, "mean_absolute_difference_as_percent_of_the_mean_size": 1.8, "mean_absolute_difference_in_changes_between_members_as_percent_of_their_mean_size": 83.7}, "r²SCAN-D4 against ωB97M-V": {"on_each_member's_sign": {"agree": 4, "disagree": 0}, "on_each_pair's_order": {"agree": 5, "disagree": 0, "too_close_to_tell": 1}, "mean_difference": 0.255, "mean_absolute_difference_as_percent_of_the_mean_size": 4.3, "mean_absolute_difference_in_changes_between_members_as_percent_of_their_mean_size": 108.1}, "B2GP-PLYP-D3(BJ) against ωB97M-V": {"on_each_member's_sign": {"agree": 4, "disagree": 0}, "on_each_pair's_order": {"agree": 5, "disagree": 0, "too_close_to_tell": 1}, "mean_difference": 0.425, "mean_absolute_difference_as_percent_of_the_mean_size": 7.2, "mean_absolute_difference_in_changes_between_members_as_percent_of_their_mean_size": 47.4}, "CCSD(T) against ωB97M-V": {"on_each_member's_sign": {"agree": 4, "disagree": 0}, "on_each_pair's_order": {"agree": 5, "disagree": 0, "too_close_to_tell": 1}, "mean_difference": 0.343, "mean_absolute_difference_as_percent_of_the_mean_size": 5.8, "mean_absolute_difference_in_changes_between_members_as_percent_of_their_mean_size": 45.2}}}, {"quantity": "the threshold at 0 K of dissociative ionisation, in eV", "methods_and_checks": ["A threshold is the least energy that an electron has to bring for the parts at rest, with no barrier or resonance calculated, and a negative one means that the step gives out energy. Single points in PySCF, in a triple-zeta basis with diffuse functions (quadruple zeta for CCSD(T)), on ωB97X-D3(BJ) structures, with a shared spin–orbit shift and, unless the value is vertical, zero-point energy. A member may never have been made. Each ion has the lowest form that any start reached. Other isomers weren't searched for, and may lie lower. The check that follows covers only the members that are marked as within it. On 16 measured thresholds of dissociative ionisation (of halomethanes, three hydrides and three carbonyls), ωB97M-V is off by a mean of 0.25 eV (2.1%), which passes the limit of 3% that was set beforehand, as do its trends."], "members": [{"member": "e⁻ + NbO → Nb⁺ + O + 2 e⁻", "note": "ωB97M-V is 0.55 eV from CCSD(T) for this value, so the main value is unsure. CCSD(T) is unsure, since its triples move it by 0.77 eV for this value. Its own record has more doubts.", "ωB97M-V": 13.96, "PBE0-D3(BJ)": 14.2, "r²SCAN-D4": 14.6, "B2GP-PLYP-D3(BJ)": 14.46, "CCSD(T)": 14.51}, {"member": "e⁻ + NbO(OH) → Nb(OH)⁺ + O + 2 e⁻", "ωB97M-V": 13.85, "PBE0-D3(BJ)": 13.85, "r²SCAN-D4": 14.17, "B2GP-PLYP-D3(BJ)": 14.14, "CCSD(T)": 14.11}, {"member": "e⁻ + NbO(OH)2 → Nb(OH)2⁺ + O + 2 e⁻", "note": "ωB97M-V is 0.43 eV from CCSD(T) for this value, so the main value is unsure. CCSD(T) is unsure, since its triples move it by 0.61 eV for this value.", "ωB97M-V": 14.11, "PBE0-D3(BJ)": 14.17, "r²SCAN-D4": 14.74, "B2GP-PLYP-D3(BJ)": 14.46, "CCSD(T)": 14.54}, {"member": "e⁻ + NbO(OH)3 → Nb(OH)3⁺ + O + 2 e⁻", "ωB97M-V": 14.02, "PBE0-D3(BJ)": 13.98, "r²SCAN-D4": 14.26, "B2GP-PLYP-D3(BJ)": 14.25, "CCSD(T)": 14.27}], "agreement": {"margin": 0.05, "all methods": {"on_each_member's_sign": {"agree": 4, "disagree": 0}, "on_each_pair's_order": {"agree": 4, "disagree": 1, "too_close_to_tell": 1}}, "PBE0-D3(BJ) against ωB97M-V": {"on_each_member's_sign": {"agree": 4, "disagree": 0}, "on_each_pair's_order": {"agree": 4, "disagree": 1, "too_close_to_tell": 1}, "mean_difference": 0.065, "mean_absolute_difference_as_percent_of_the_mean_size": 0.6, "mean_absolute_difference_in_changes_between_members_as_percent_of_their_mean_size": 107.1}, "r²SCAN-D4 against ωB97M-V": {"on_each_member's_sign": {"agree": 4, "disagree": 0}, "on_each_pair's_order": {"agree": 5, "disagree": 1}, "mean_difference": 0.458, "mean_absolute_difference_as_percent_of_the_mean_size": 3.3, "mean_absolute_difference_in_changes_between_members_as_percent_of_their_mean_size": 179.8}, "B2GP-PLYP-D3(BJ) against ωB97M-V": {"on_each_member's_sign": {"agree": 4, "disagree": 0}, "on_each_pair's_order": {"agree": 4, "disagree": 1, "too_close_to_tell": 1}, "mean_difference": 0.343, "mean_absolute_difference_as_percent_of_the_mean_size": 2.4, "mean_absolute_difference_in_changes_between_members_as_percent_of_their_mean_size": 103.6}, "CCSD(T) against ωB97M-V": {"on_each_member's_sign": {"agree": 4, "disagree": 0}, "on_each_pair's_order": {"agree": 4, "disagree": 1, "too_close_to_tell": 1}, "mean_difference": 0.372, "mean_absolute_difference_as_percent_of_the_mean_size": 2.7, "mean_absolute_difference_in_changes_between_members_as_percent_of_their_mean_size": 127.4}}}, {"quantity": "the threshold at 0 K of dissociative attachment, with the electron on what remains, in eV", "methods_and_checks": ["A threshold is the least energy that an electron has to bring for the parts at rest, with no barrier or resonance calculated, and a negative one means that the step gives out energy. Single points in PySCF, in a triple-zeta basis with diffuse functions (quadruple zeta for CCSD(T)), on ωB97X-D3(BJ) structures, with a shared spin–orbit shift and, unless the value is vertical, zero-point energy. A member may never have been made. Each ion has the lowest form that any start reached. Other isomers weren't searched for, and may lie lower. Thresholds of attachment aren't checked against measurements."], "members": [{"member": "e⁻ + NbO → Nb⁻ + O", "note": "One determinant may give only part of the spin–orbit lowering of the free Nb⁻, so thresholds that produce it may be too high.", "ωB97M-V": 6.67, "PBE0-D3(BJ)": 6.84, "r²SCAN-D4": 7.06, "B2GP-PLYP-D3(BJ)": 7.12, "CCSD(T)": 6.9}, {"member": "e⁻ + NbO(OH) → Nb(OH)⁻ + O", "ωB97M-V": 6.64, "PBE0-D3(BJ)": 6.7, "r²SCAN-D4": 7.0, "B2GP-PLYP-D3(BJ)": 7.03, "CCSD(T)": 6.76}, {"member": "e⁻ + NbO(OH)2 → Nb(OH)2⁻ + O", "note": "In the reference determinant of CCSD(T), Nb(OH)2⁻ is a mixture of spins (⟨S²⟩ is 2.23, against 2.00 for a pure triplet), which makes CCSD(T) and B2GP-PLYP-D3(BJ) less sure.", "ωB97M-V": 6.69, "PBE0-D3(BJ)": 6.81, "r²SCAN-D4": 7.2, "B2GP-PLYP-D3(BJ)": 7.07, "CCSD(T)": 6.88}, {"member": "e⁻ + NbO(OH)3 → Nb(OH)3⁻ + O", "note": "In the reference determinant of CCSD(T), Nb(OH)3⁻ is a mixture of spins (⟨S²⟩ is 0.91, against 0.75 for a pure doublet), which makes CCSD(T) and B2GP-PLYP-D3(BJ) less sure.", "ωB97M-V": 7.37, "PBE0-D3(BJ)": 7.37, "r²SCAN-D4": 7.69, "B2GP-PLYP-D3(BJ)": 7.76, "CCSD(T)": 7.49}], "agreement": {"margin": 0.05, "all methods": {"on_each_member's_sign": {"agree": 4, "disagree": 0}, "on_each_pair's_order": {"agree": 3, "disagree": 0, "too_close_to_tell": 3}}, "PBE0-D3(BJ) against ωB97M-V": {"on_each_member's_sign": {"agree": 4, "disagree": 0}, "on_each_pair's_order": {"agree": 3, "disagree": 0, "too_close_to_tell": 3}, "mean_difference": 0.0875, "mean_absolute_difference_as_percent_of_the_mean_size": 1.3, "mean_absolute_difference_in_changes_between_members_as_percent_of_their_mean_size": 25.8}, "r²SCAN-D4 against ωB97M-V": {"on_each_member's_sign": {"agree": 4, "disagree": 0}, "on_each_pair's_order": {"agree": 3, "disagree": 0, "too_close_to_tell": 3}, "mean_difference": 0.395, "mean_absolute_difference_as_percent_of_the_mean_size": 5.8, "mean_absolute_difference_in_changes_between_members_as_percent_of_their_mean_size": 27.1}, "B2GP-PLYP-D3(BJ) against ωB97M-V": {"on_each_member's_sign": {"agree": 4, "disagree": 0}, "on_each_pair's_order": {"agree": 3, "disagree": 0, "too_close_to_tell": 3}, "mean_difference": 0.403, "mean_absolute_difference_as_percent_of_the_mean_size": 5.9, "mean_absolute_difference_in_changes_between_members_as_percent_of_their_mean_size": 9.5}, "CCSD(T) against ωB97M-V": {"on_each_member's_sign": {"agree": 4, "disagree": 0}, "on_each_pair's_order": {"agree": 3, "disagree": 0, "too_close_to_tell": 3}, "mean_difference": 0.165, "mean_absolute_difference_as_percent_of_the_mean_size": 2.4, "mean_absolute_difference_in_changes_between_members_as_percent_of_their_mean_size": 18.1}}}]}